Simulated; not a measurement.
{"formula": "PdAu2F8", "space_group": "P2_1/c", "property": "surface energy and band edges", "of": {"face": "(1 0 -1)", "termination": "F, with AuF2 (out of AuF3) at 0.10 Å, F (out of AuF3) at 0.27 Å and Pd at 1.50 Å beneath it as cut"}, "method": {"name": "r²SCAN on a slab, with HSE06 for the band edges that are marked so", "program": "dft", "known_error": "Magnets with a gap are untested, and on ten faces of other crystals ionisation energies were on average 0.8 eV too low in r²SCAN and 0.4 eV off in HSE06, and up to 1.7 and 1.1 too low."}, "notes": ["The slab was started in the crystal's magnetic order, and no other was tried at the face.", "The band edges are the crystal's own, and leave out the face's states in the gap.", "The moments are sizes, for each element's outermost atoms, however deep those lie. Each is within a sphere whose radius is about 0.4 of its atom's shortest bond, so a change in that bond at the face changes the value by that alone.", "The cut isn't flat, but goes round some atoms.", "The cut breaks 3.3 Pd–F (2.18 Å) bonds per nm², for the two new faces together.", "The slab's atoms weren't shaken in DFT, so any distortion that orders the orbitals at the face may have been missed. In our tests with a U on six faces whose ions have a choice of orbitals, shaking lowered two surface energies, by 12 and 23%.", "The slab is bare and stoichiometric. A learned potential (PET-OMat) chose its cut and starting positions, from which r²SCAN relaxed it, with its middle held. A reconstruction may have been missed.", "The values leave out spin–orbit coupling.", "The remaining notes are on the crystal's structure and ground state.", "r²SCAN can choose the wrong magnetic order, or give one to a crystal that really has none."], "caution": "The crystal's structure or ground state is in some doubt; see the notes after the results.", "values": {"surface_energy_J_per_m2": 0.34, "ionisation_energy_eV": 8.21, "electron_affinity_eV": 6.48, "ionisation_energy_hse06_eV": 9.3, "electron_affinity_hse06_eV": 5.95, "gap_at_face_eV": 1.04, "filled_surface_states_above_valence_top_eV": 0.32, "empty_surface_states_below_conduction_bottom_eV": 0.36, "tensile_surface_stress_averaged_over_directions_N_per_m": 0.2, "outer_atoms_move_out_from_slab_middle_A": {"F": 0.1}, "moment_within_spheres_of_topmost_atoms_μB": {"Pd": 0.0}, "their_moment_within_spheres_in_the_crystal_μB": {"Pd": 1.38}}, "structure": {"cell": {"a": 5.193, "b": 10.935, "c": 7.656, "beta": 133.37}, "sites": [["Pd", "2a", 0, 0, 0], ["Au", "4e", 0.2522, 0.186, 0.5172], ["F", "4e", 0.0662, 0.6027, 0.2943], ["F", "4e", 0.0681, 0.1553, 0.857], ["F", "4e", 0.4424, 0.0284, 0.6785], ["F", "4e", 0.455, 0.7293, 0.182]], "relaxed_in": "r²SCAN", "starting_structure": "a measured one from the Crystallography Open Database", "slab": {"atoms": 88, "thickness_A": 20.8, "surface_cell": {"a": 5.57, "b": 10.93, "gamma": 90.0}}}, "ground_state": {"method": "r²SCAN", "program": "dft", "energy_above_hull_meV_per_atom": 0, "magnetic_order": "antiferromagnetic"}, "notes_on_the_results": {"notes": ["The remaining notes are on the crystal's structure and ground state.", "Without a U, the gap in r²SCAN of a compound with moments on an open d shell can be several times too narrow."]}, "run_times": {"this_property": ["The learned potential PET-OMat, first guess at the structure, which DFT may not use (22 atoms): 11 s on 4 vCPUs (Intel Xeon).", "The learned potential PET-OMat, screening and relaxations of candidate slabs, 4 runs: from 1.8 min (at most 196 atoms, 1 face) to 9.8 min (at most 96 atoms, 13 faces) on 16 vCPUs, summing to 16 min.", "r²SCAN relaxation in a fixed cell, 6 runs (spin-polarised, cell with vacuum): from 82 s (66 atoms, 6 k-points, 5 steps) to 3.8 min (110 atoms, 8 k-points, 5 steps) on 16 vCPUs (AMD EPYC), summing to 14 min.", "r²SCAN single point, 12 runs (spin-polarised): from 13 s (22 atoms, 48 k-points) to 4.4 min (110 atoms, 18 k-points, cell with vacuum) on 16 vCPUs (AMD EPYC), summing to 16 min.", "r²SCAN single point with band energies, 4 runs (spin-polarised): from 9 s (22 atoms, 24 k-points, bands at 1 k-point) to 5.8 min (110 atoms, 18 k-points, bands at 22 k-points, cell with vacuum) on 16 vCPUs (AMD EPYC), summing to 14 min.", "HSE06 single point with band energies (22 atoms, 24 k-points, bands at 7 k-points, spin-polarised): 95 s on 16 vCPUs (AMD EPYC).", "HSE06 single point, 3 runs (spin-polarised, cell with vacuum): from 3.2 min (44 atoms, 9 k-points) to 10 min (66 atoms, 6 k-points) on 16 vCPUs (AMD EPYC), summing to 22 min.", "Together these used 22 vCPU-hours.", "These runs were for 3 cuts of its faces together."]}}